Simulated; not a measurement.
{"formula": "Hf2AuGa2", "space_group": "P4/mbm", "property": "relaxed structure and formation energy", "method": {"name": "r²SCAN", "program": "our DFT code", "known_error": "On alloys and other crystals with few anions or none in our tests, it missed measured formation enthalpies by 0.05 eV per atom and volumes by 1.5% on average. Its competing phases and elements may have used any of our builds. Put on one zero, their energies agreed within 0.13 meV per atom in nine of ten, but about one magnetic run in fifty ended in another state."}, "notes": ["A learned potential took the relaxation's first steps, and DFT finished it. No distortion of lower symmetry was looked for, except any that an order of spins or orbitals brings, so the crystal may be unstable against one.", "In our tests the cohesive energies of 22 transition metals missed by 0.4 eV per atom on average, and a compound carries its elements' errors in proportion.", "The states at the Fermi level are averaged over about 0.1 eV.", "The formation energy is relative to hcp Hf, fcc Au and α-Ga.", "Our list of phases has no other structure of this formula, so none was compared."], "values": {"formation_energy_eV_per_atom": -0.58, "energy_above_hull_meV_per_atom": 13, "cohesive_energy_eV_per_atom": 4.95, "band_gap_eV": 0.0, "states_at_fermi_level_per_eV_per_atom": 0.25, "unenhanced_sommerfeld_coefficient_mJ_per_K2_per_mol_of_atoms": 0.58, "density_g_per_cm3": 12.88, "volume_Å3_per_atom": 17.88, "magnetic_order": "none", "formation_energy_with_spin_orbit_eV_per_atom": -0.597, "band_gap_with_spin_orbit_eV": 0.0, "states_at_fermi_level_with_spin_orbit_per_eV_per_atom": 0.25, "dimensions_of_bonding": 3, "is_polar": false, "nearest_neighbours_Å": {"Ga–Ga": 2.47, "Au–Ga": 2.56, "Hf–Ga": 2.79}, "neighbours": {"Hf": "6 Ga (2 at 2.79 and 4 at 2.87 Å), 5 Hf (1 at 3.09 and 4 at 3.45 Å) and 4 Au at 3.21 Å", "Au": "4 Ga at 2.56 Å and 8 Hf at 3.21 Å [cuboctahedron]", "Ga": "1 Ga at 2.47 Å, 2 Au at 2.56 Å and 6 Hf (2 at 2.79 and 4 at 2.87 Å)"}, "lowest_mixture_of_other_formulas": [{"formula": "HfAuGa", "space_group": "P6_3mc", "share_of_atoms": 0.6, "formation_energy_eV_per_atom": -0.586, "structure_is_from": "our own calculations"}, {"formula": "HfGa", "space_group": "I4_1/amd", "share_of_atoms": 0.4, "formation_energy_eV_per_atom": -0.604, "structure_is_by_analogy": true}], "energy_above_that_mixture_meV_per_atom": 13}, "structure": {"cell": {"a": 6.553, "c": 4.164}, "sites": [["Hf", "4g", 0.1665, 0.6665, 0], ["Au", "2b", 0, 0, 0.5], ["Ga", "4h", 0.3665, 0.8665, 0.5]], "relaxed_in": "r²SCAN", "before_relaxation": {"source": "a calculated one from the Alexandria database", "space_group": "P4/mbm", "cell": {"a": 6.62, "c": 4.17}, "sites": [["Hf", "4g", 0.1664, 0.6664, 0], ["Au", "2b", 0, 0, 0.5], ["Ga", "4h", 0.3664, 0.8664, 0.5]]}}, "notes_on_the_results": {"notes": ["The values with spin–orbit coupling rest on a further run, with no atom moved. All the others leave it out. In our tests on six compounds, our DFT code and VASP differed by 0.01 eV per atom on average in the coupling's effect on the formation energy. The coupling's change in the states at the Fermi level is only rough, above all near a band's edge, since its tetrahedra aren't corrected for the bands' curvature.", "The hull is built from a list of measured and predicted phases of these elements, in the same method. Most of those were relaxed by a learned potential and then loosely by DFT, which in a few left the potential's cell as it was. Where a further search of such a phase's structure and magnetic order ended lower and lowers the hull, that result counts.", "The HfGa in the mixture lies 29 meV per atom below a measured form, which is in space group Pbcm (COD 1522450).", "No lower state came from starting with parallel spins.", "Its electrons could fill whole bands, but these overlap the next by at least 1.88 eV."]}, "run_times": {"relaxation_and_ground_state": ["The learned potential PET-MAD, first guess at the structure, which DFT may not use (10 atoms): 16 s on 4 vCPUs (AMD EPYC).", "Our DFT code, r²SCAN single point, 5 runs (10 atoms): from 11 s (180 k-points, light settings) to 23 s (504 k-points) on 4 vCPUs (Intel Xeon), summing to 84 s.", "Our DFT code, r²SCAN relaxation (10 atoms, 192 k-points, 5 steps): 19 s on 4 vCPUs (Intel Xeon).", "Our DFT code, r²SCAN single point with band energies (10 atoms, 250 k-points, bands at 138 k-points): 8 s on 16 vCPUs (AMD EPYC).", "Our DFT code, r²SCAN single point with density of states (10 atoms, 175 k-points, 1,400-point k-mesh for the density of states): 8 s on 16 vCPUs (AMD EPYC).", "Our DFT code, r²SCAN+SOC single point with density of states (10 atoms, 175 k-points, 1,400-point k-mesh for the density of states): 43 s on 16 vCPUs (AMD EPYC).", "Together these used 24 vCPU-minutes."]}}